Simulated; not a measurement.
{"material": "amorphous SiO₂/largely crystalline HfO₂ with an oxide layer of 75% Ca and 25% La", "family": "dipole layers between amorphous silica and largely crystalline hafnia", "design": {"dopant": "La", "codopant": "Ca", "share": 75}, "added_cations_1e14_per_cm2": {"Ca": 5.44, "La": 1.81}, "method": "Learned potentials made this structure. NEP89 quenched the two films, and PET-MAD relaxed them, and then, with every mass set to 25 u, melted the middle of the stack at 5000 K, held it at 3200 K for 4.5 ps, cooled it to 1400 K in 9 ps and then to 100 K, and relaxed it. r²SCAN at 500 eV (PAW, Γ point, dipole correction) then relaxed it for up to 12 steps, towards 0.12 eV/Å. Atoms tagged 0 stayed where the potentials put them, and those tagged 2 moved as one body. The undoped stacks' and crystalline oxides' values were calculated beforehand in the DFT code, with the same PAW files. A threshold shift is the vacuum step of a blank, which is the same stack with a layer of HfO₂, less this stack's.", "check_against_measurements": "This method missed its check: for six elements, differences between mean shifts were 0.32 V off, where 0.25 was allowed and predicting no change gives 0.44. That supports a large change's direction, and not its size. The other quantities are unchecked. No measured shift was compared for Ca.", "limits": "There is no silicon channel, gate metal or fixed charge, and the layer was put at the interface by hand. The potentials have no explicit long-range electrostatics. PET-MAD's energies favour large dipoles more than r²SCAN's do, so it probably exaggerates differences between layers. The slab's free faces can set its gap. The melt's height is fixed by an assumed volume for each oxide, which the added thickness mostly repeats.", "note": "This is one small glass. Its step scatters from glass to glass by 0.6 to 1.2 V, depending on the layer, so only the mean of many is a prediction. A state's shares are as the DFT code divides it among the atoms, and another division would give other shares.", "zero_of_the_shifts": "The blank only adds HfO₂ to HfO₂, which should shift nothing, yet its vacuum step lies 0.26 ± 0.05 V from that of the stack with no layer, for an unknown cause. So the zero of these shifts is unsure by about that much, and those from the blank were mostly more negative than the measured ones.", "threshold_shift_of_all_cells_V": {"mean": -0.811, "standard_error": 0.077, "cells": 128, "mean_from_the_stack_with_no_layer": -0.547}, "r2SCAN": {"vacuum_step_hafnia_less_silica_eV": -1.158, "slab_gap_eV": 3.747, "highest_filled_state_shares": {"O": 0.93, "Si": 0.0, "Hf": 0.05, "Ca": 0.02, "La": 0.0}, "lowest_empty_state_shares": {"O": 0.47, "Si": 0.02, "Hf": 0.17, "Ca": 0.26, "La": 0.08}, "threshold_shift_V": -0.537, "largest_force_left_eV_per_angstrom": 0.949, "dopants": {"Ca": {"effective_coordination_number": 4.49, "oxygen_bond_angstrom": 2.312, "share_of_its_oxygens_on_Si": 0.46, "share_of_its_oxygens_on_Hf": 0.54}, "La": {"effective_coordination_number": 4.73, "oxygen_bond_angstrom": 2.414, "share_of_its_oxygens_on_Si": 0.5, "share_of_its_oxygens_on_Hf": 0.5}}, "Si_O_Si_bridges": 45, "oxygens_on_one_Si": 7, "O_O_bonds": 0}, "structure_from_the_learned_potentials": {"cell_angstrom": [10.5, 10.5, 29.0], "elements": "O O O O O Si Si O O O O O O O Si O O Si O O O Si Si Si Si O O Si O O O Si O Si O O O O O O O Si O O O Si O Si O O Si Si O O Si O Si O O Si Si O O O Si O Si O O Si O Si O O O O Hf Hf O Hf Hf O O O O O O O O Hf O O Hf Hf O Hf O Hf Hf O O O Hf O Hf Hf O Hf O Hf O O O O Hf O Hf Hf O Hf O Hf O Hf O O O O O O O O O O O O O O O Hf Hf Hf O O O O Ca O Ca Ca O Ca Ca O La O O O La Ca O", "tags": "00010000110000011110000101110100111110010010011010111110110100111001111021121221221111122221212221111121122211212212122211121112221211222121211211111111111111111", "positions_angstrom": [[8.595, 2.858, 5.396], [7.49, 2.323, 7.706], [4.572, 2.184, 7.991], [5.209, 6.519, 11.854], [8.938, 7.068, 8.648], [7.246, 3.088, 6.297], [4.482, 1.883, 6.402], [7.182, 4.684, 6.58], [8.032, 5.74, 10.836], [4.465, 0.191, 9.815], [0.291, 10.341, 8.061], [3.583, 8.041, 5.944], [9.866, 8.601, 6.355], [5.073, 6.066, 6.508], [10.054, 2.414, 5.998], [10.192, 4.874, 11.938], [2.556, 6.468, 12.071], [4.421, 1.806, 9.582], [3.0, 2.425, 10.168], [5.875, 2.416, 5.718], [7.478, 7.368, 6.546], [3.532, 6.531, 6.548], [8.811, 2.454, 8.628], [5.679, 5.624, 13.11], [6.568, 6.095, 7.083], [8.921, 3.68, 9.665], [2.17, 9.882, 10.67], [2.535, 2.669, 11.722], [2.935, 6.519, 8.069], [3.612, 5.292, 10.044], [10.207, 0.818, 5.66], [3.209, 9.513, 6.532], [1.949, 4.112, 12.143], [10.056, 8.557, 11.736], [0.392, 9.676, 12.629], [1.477, 1.471, 12.129], [9.062, 1.158, 9.574], [2.65, 5.409, 5.735], [6.499, 6.269, 8.704], [5.574, 2.383, 10.578], [4.184, 0.282, 6.156], [2.167, 3.931, 6.276], [1.068, 5.542, 9.916], [8.343, 9.506, 8.173], [10.048, 2.59, 7.608], [7.665, 6.796, 9.689], [3.863, 2.332, 12.63], [9.527, 10.202, 9.07], [0.327, 7.196, 11.732], [0.786, 3.398, 5.572], [3.838, 6.583, 11.039], [1.857, 10.367, 12.196], [9.898, 9.255, 10.303], [3.902, 8.015, 10.274], [1.111, 5.698, 11.56], [2.064, 4.099, 7.91], [3.423, 9.447, 9.718], [4.568, 5.598, 14.299], [1.741, 9.798, 5.936], [8.843, 4.377, 11.121], [8.673, 8.107, 7.379], [3.147, 9.31, 8.134], [5.87, 9.617, 15.978], [7.469, 10.44, 11.404], [7.194, 8.939, 11.836], [3.262, 2.797, 5.871], [2.335, 5.307, 8.981], [7.086, 8.075, 10.459], [6.272, 1.644, 13.192], [5.46, 2.6, 12.211], [8.654, 8.409, 12.546], [0.245, 10.005, 6.471], [3.939, 2.739, 23.537], [2.664, 2.909, 19.299], [0.585, 9.688, 15.957], [1.498, 2.738, 23.598], [5.914, 9.762, 17.9], [2.647, 4.488, 23.172], [9.147, 7.987, 21.583], [9.088, 7.824, 19.429], [0.058, 6.237, 22.073], [9.188, 9.743, 23.533], [4.859, 7.946, 17.952], [7.887, 2.96, 19.319], [10.428, 6.221, 19.946], [4.917, 9.76, 19.844], [8.27, 0.09, 14.83], [9.187, 2.742, 23.536], [6.746, 2.74, 23.59], [2.646, 0.987, 23.171], [6.427, 0.99, 21.772], [7.072, 6.364, 16.513], [7.893, 4.489, 23.164], [3.859, 4.476, 19.482], [1.497, 9.736, 23.596], [0.06, 2.739, 22.067], [9.15, 0.996, 21.58], [9.25, 4.493, 19.475], [9.073, 1.174, 19.443], [5.125, 2.776, 19.987], [7.45, 0.707, 18.202], [2.864, 9.889, 13.328], [2.646, 7.986, 23.173], [2.342, 9.658, 19.726], [1.178, 6.187, 17.911], [5.308, 6.24, 22.063], [6.423, 4.49, 21.774], [7.894, 7.989, 23.165], [0.564, 6.17, 14.56], [3.398, 0.93, 19.405], [3.899, 0.99, 21.586], [9.955, 9.774, 19.701], [6.747, 6.24, 23.589], [3.94, 9.742, 23.543], [3.498, 8.02, 19.446], [3.898, 7.994, 21.586], [0.951, 9.665, 17.81], [7.896, 0.99, 23.163], [1.175, 0.989, 21.782], [0.062, 9.737, 22.066], [2.556, 6.075, 19.404], [6.227, 2.544, 18.266], [7.915, 6.03, 19.414], [5.309, 2.739, 22.064], [7.114, 5.909, 13.819], [5.05, 6.261, 19.975], [5.356, 4.489, 17.967], [1.173, 4.49, 21.786], [1.499, 6.237, 23.604], [3.942, 6.24, 23.54], [4.852, 1.081, 17.935], [6.747, 9.74, 23.591], [10.184, 7.751, 17.829], [7.354, 8.42, 18.59], [9.144, 4.495, 21.581], [3.895, 4.494, 21.583], [9.188, 6.239, 23.545], [9.57, 2.673, 14.972], [1.175, 7.984, 21.784], [8.602, 1.443, 16.143], [5.308, 9.74, 22.068], [6.328, 6.567, 18.293], [2.164, 0.78, 17.813], [6.424, 7.991, 21.774], [8.308, 3.426, 12.284], [2.203, 8.007, 17.718], [1.194, 2.824, 17.585], [10.215, 4.66, 17.777], [7.327, 8.22, 14.932], [5.988, 4.656, 15.728], [7.047, 2.752, 16.403], [2.467, 5.031, 14.494], [5.011, 10.43, 14.02], [10.349, 2.716, 19.936], [8.65, 1.188, 12.774], [9.981, 1.179, 17.656], [2.222, 4.89, 16.813], [5.739, 4.133, 12.502], [9.269, 4.892, 14.284], [1.338, 8.392, 14.48], [6.162, 8.795, 13.049]]}, "structure_after_r2SCAN": {"cell_angstrom": [10.5, 10.5, 29.0], "elements": "O O O O O Si Si O O O O O O O Si O O Si O O O Si Si Si Si O O Si O O O Si O Si O O O O O O O Si O O O Si O Si O O Si Si O O Si O Si O O Si Si O O O Si O Si O O Si O Si O O O O Hf Hf O Hf Hf O O O O O O O O Hf O O Hf Hf O Hf O Hf Hf O O O Hf O Hf Hf O Hf O Hf O O O O Hf O Hf Hf O Hf O Hf O Hf O O O O O O O O O O O O O O O Hf Hf Hf O O O O Ca O Ca Ca O Ca Ca O La O O O La Ca O", "tags": "00010000110000011110000101110100111110010010011010111110110100111001111021121221221111122221212221111121122211212212122211121112221211222121211211111111111111111", "positions_angstrom": [[8.595, 2.858, 5.396], [7.49, 2.323, 7.706], [4.572, 2.184, 7.991], [5.234, 6.5, 11.796], [8.938, 7.068, 8.648], [7.246, 3.088, 6.297], [4.482, 1.883, 6.402], [7.182, 4.684, 6.58], [8.074, 5.798, 10.825], [4.475, 0.203, 9.825], [0.291, 10.341, 8.061], [3.583, 8.041, 5.944], [9.866, 8.601, 6.355], [5.073, 6.066, 6.508], [10.054, 2.414, 5.998], [10.199, 4.877, 12.007], [2.59, 6.43, 12.09], [4.409, 1.819, 9.578], [2.978, 2.416, 10.147], [5.875, 2.416, 5.718], [7.478, 7.368, 6.546], [3.532, 6.531, 6.548], [8.811, 2.454, 8.628], [5.688, 5.722, 13.109], [6.568, 6.095, 7.083], [8.908, 3.638, 9.739], [2.137, 9.942, 10.596], [2.512, 2.662, 11.69], [2.935, 6.519, 8.069], [3.61, 5.286, 10.034], [10.207, 0.818, 5.66], [3.209, 9.513, 6.532], [1.949, 4.114, 12.1], [10.067, 8.549, 11.708], [0.358, 9.728, 12.537], [1.441, 1.492, 12.107], [9.107, 1.163, 9.582], [2.65, 5.409, 5.735], [6.499, 6.269, 8.704], [5.536, 2.452, 10.577], [4.184, 0.282, 6.156], [2.167, 3.931, 6.276], [1.075, 5.615, 9.925], [8.343, 9.506, 8.173], [10.048, 2.59, 7.608], [7.665, 6.808, 9.665], [3.823, 2.366, 12.634], [9.527, 10.202, 9.07], [0.391, 7.202, 11.966], [0.786, 3.398, 5.572], [3.848, 6.577, 11.024], [1.82, 10.381, 12.136], [9.964, 9.154, 10.216], [3.858, 8.028, 10.297], [1.109, 5.668, 11.566], [2.064, 4.099, 7.91], [3.411, 9.467, 9.713], [4.604, 5.714, 14.328], [1.741, 9.798, 5.936], [8.841, 4.429, 11.182], [8.673, 8.107, 7.379], [3.147, 9.31, 8.134], [5.961, 9.243, 15.574], [7.493, 10.51, 11.201], [7.176, 9.022, 11.623], [3.262, 2.797, 5.871], [2.335, 5.307, 8.981], [7.027, 8.129, 10.288], [6.268, 1.666, 13.116], [5.432, 2.64, 12.207], [8.596, 8.396, 12.35], [0.245, 10.005, 6.471], [3.892, 2.215, 23.012], [2.592, 2.318, 18.921], [0.599, 9.101, 15.466], [1.45, 2.214, 23.072], [5.944, 9.192, 17.481], [2.599, 3.963, 22.647], [9.1, 7.463, 21.058], [9.05, 7.306, 18.948], [0.011, 5.713, 21.548], [9.14, 9.218, 23.008], [4.918, 7.362, 17.418], [7.877, 2.444, 18.786], [10.372, 5.69, 19.414], [4.924, 9.201, 19.363], [8.331, -0.158, 14.331], [9.14, 2.218, 23.011], [6.698, 2.216, 23.065], [2.598, 0.463, 22.646], [6.379, 0.466, 21.247], [7.414, 5.324, 16.189], [7.845, 3.965, 22.639], [3.684, 3.978, 18.798], [1.45, 9.212, 23.071], [0.013, 2.215, 21.542], [9.102, 0.472, 21.054], [9.186, 3.999, 18.948], [9.058, 0.646, 18.99], [5.035, 2.277, 19.47], [7.452, 0.16, 17.808], [2.921, 9.87, 13.153], [2.599, 7.462, 22.648], [2.337, 9.119, 19.176], [1.164, 5.747, 17.413], [5.261, 5.716, 21.538], [6.375, 3.966, 21.248], [7.846, 7.464, 22.64], [0.935, 5.823, 14.933], [3.382, 0.414, 18.908], [3.852, 0.466, 21.06], [9.909, 9.237, 19.249], [6.699, 5.716, 23.064], [3.892, 9.218, 23.018], [3.521, 7.478, 18.916], [3.85, 7.469, 21.061], [0.944, 9.177, 17.313], [7.848, 0.466, 22.638], [1.127, 0.464, 21.256], [0.014, 9.213, 21.541], [2.492, 5.67, 18.99], [6.17, 2.008, 17.83], [7.85, 5.524, 19.022], [5.261, 2.215, 21.539], [7.18, 5.924, 13.661], [5.027, 5.689, 19.403], [5.33, 3.926, 17.411], [1.125, 3.966, 21.261], [1.452, 5.713, 23.079], [3.895, 5.716, 23.015], [4.844, 0.514, 17.466], [6.7, 9.216, 23.066], [10.204, 7.28, 17.379], [7.402, 7.795, 17.918], [9.097, 3.971, 21.056], [3.848, 3.969, 21.058], [9.14, 5.715, 23.019], [9.526, 2.426, 14.86], [1.127, 7.46, 21.259], [8.562, 0.985, 15.817], [5.261, 9.216, 21.542], [6.346, 5.887, 17.763], [2.174, 0.283, 17.28], [6.377, 7.466, 21.249], [8.194, 3.513, 12.312], [2.253, 7.501, 17.152], [1.152, 2.266, 17.224], [10.188, 4.188, 17.212], [7.498, 8.13, 14.44], [6.03, 3.933, 15.167], [6.948, 2.118, 15.97], [2.717, 4.62, 14.46], [5.05, 10.401, 13.886], [10.314, 2.229, 19.394], [8.739, 1.292, 12.484], [10.008, 0.538, 17.221], [2.499, 4.221, 16.86], [5.624, 4.15, 12.667], [9.311, 4.751, 14.804], [1.867, 7.977, 14.156], [6.101, 8.822, 12.772]]}, "run_times": ["melt and quench of 2 cells with the learned potential PET-MAD, 64 runs (161 atoms): 1,942 to 5,912 s each on 4 vCPUs (AMD EPYC, Intel Xeon).", "r²SCAN relaxation, 128 runs (161 atoms): 113 to 760 s each on 16 vCPUs (AMD EPYC, Intel Xeon).", "HSE06 single point, 4 runs (161 atoms): 579 to 783 s each on 16 vCPUs (AMD EPYC, Intel Xeon)."]}